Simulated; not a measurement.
{"formula": "CsK3Au2H6", "space_group": "P-3m1", "property": "electric field gradients and quadrupole couplings", "method": {"name": "r²SCAN", "program": "dft", "known_error": "These runs use's own PAW data, which differ from the ground state's."}, "notes": ["The gradients are for atoms at rest. Vzz is the tensor's principal value of largest size. A coupling is the size of eQVzz/h, for the isotope's tabulated quadrupole moment Q (Stone, IAEA, INDC(NDS)-0833, 2021). A site's number counts its element's sites in the structure's order.", "Spin–orbit coupling is left out, which can move the gradients at and beside Au. In our tests it moved some heavy elements' by next to nothing, and Bi's in Bi₂Se₃ by over half.", "Our tests had no ²H.", "The remaining notes are on the crystal's structure and ground state.", "The gap in r²SCAN is typically 20 to 30% too narrow, by our tests."], "values": {"sites": {"Cs": {"Vzz_1e21_V_per_m2": -9.08, "asymmetry": 0.0, "isotope": "133Cs", "quadrupole_coupling_size_MHz": 0.753, "highest_NQR_line_MHz": 0.161}, "K1": {"Vzz_1e21_V_per_m2": -1.4, "asymmetry": 0.0, "isotope": "39K", "quadrupole_coupling_size_MHz": 2.04, "highest_NQR_line_MHz": 1.02}, "K2": {"Vzz_1e21_V_per_m2": 2.63, "asymmetry": 0.0, "isotope": "39K", "quadrupole_coupling_size_MHz": 3.84, "highest_NQR_line_MHz": 1.92}, "Au": {"Vzz_1e21_V_per_m2": 102, "asymmetry": 0.0, "Vzz_axis": "along c", "isotope": "197Au", "quadrupole_coupling_size_MHz": 1349, "highest_NQR_line_MHz": 674}, "H": {"Vzz_1e21_V_per_m2": 0.93, "asymmetry": 0.21, "isotope": "2H", "quadrupole_coupling_size_MHz": 0.064, "highest_NQR_line_MHz": 0.051}}}, "structure": {"cell": {"a": 6.209, "c": 8.476}, "sites": [["Cs", "1a", 0, 0, 0], ["K", "1b", 0, 0, 0.5], ["K", "2d", "1/3", "2/3", 0.327], ["Au", "2d", "1/3", "2/3", 0.7147], ["H", "6i", 0.1747, 0.8253, 0.7153]], "relaxed_in": "r²SCAN", "starting_structure": "a calculated one from the Alexandria database"}, "ground_state": {"method": "r²SCAN", "program": "dft", "energy_above_hull_meV_per_atom": 60, "magnetic_order": "none"}, "notes_on_the_results": {"notes": ["By Löwdin's projections in the DFT code, Au's d orbitals hold 9.73 electrons, and dxy + dx²−y² − (dxz + dyz)/2 − dz² is −0.04, with z along the axis of Vzz. These counts move charge from anions to cations, so they compare only between sites with like neighbours, and to about 0.03 electron. A positive imbalance makes Vzz more positive, but uneven p orbitals, which aren't counted, often outweigh it.", "The gradient at Au is less sure than the known error says. Those of linear gold(I) were 11 to 38% too small, and those of square-planar gold(III) up to 1.9 mm/s off, most of all where the measured one is near zero."]}, "run_times": {"this_property": ["r²SCAN single point with electric field gradients (12 atoms, 144 k-points): 19 s on 4 vCPUs (Intel Xeon).", "r²SCAN single point (12 atoms, 144 k-points): 17 s on 4 vCPUs (Intel Xeon).", "Together these used 2.4 vCPU-minutes."]}}